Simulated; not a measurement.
{"series": "CCHC*, on the clean faces of conductors", "what_changes": "the face", "about": "These values are gathered from the members' own records, and the series may have further members that aren't given here. A pair of members is compared in the methods that have both. The methods disagree on it if two put it in opposite orders, each by more than any stated margin, and it's otherwise too close to tell if one is within that margin. Signs are counted likewise. A percentage is null where the mean size is within the margin. Agreement between methods doesn't show that they're right.", "quantities": [{"quantity": "the energy of 3 CH4(g) → CCHC* + 5.5 H2(g), in eV", "methods_and_checks": ["Plane-wave PAW DFT. rev-vdW-DF2 made the structures and vibrations, from starts that learned potentials proposed, and r²SCAN+rVV10, optB88-vdW and RPBE are single points on those structures. optB88-vdW is close kin to rev-vdW-DF2, so their agreement shows little, and RPBE has no dispersion, so it binds large fragments too weakly. A star marks what is adsorbed. Each fragment is alone in its cell on a clean face, where a film that grows is crowded and rough. Energies are electronic, with no zero-point energy unless they say so. Against 9 binding energies of H, O and small molecules on Ru, Rh and Ir, derived from measurements, the mean absolute error was 0.33 eV (29% of the mean size) in rev-vdW-DF2, 0.49 (43%) in r²SCAN+rVV10, 0.33 (29%) in optB88-vdW and 0.29 (25%) in RPBE. In rev-vdW-DF2, all of them were too strong. RPBE's error is mostly that of NH₃ and two alkanes, which it binds too weakly or not at all. In rev-vdW-DF2, 7 differences between them of over 0.2 eV (0.61 on average) were 25% off, and 100% had the right sign. So rev-vdW-DF2 missed our pass mark (0.2 eV and 25%, with differences under 50% off and 85% right in sign). Trends between faces are barely tested. No measured case had a halogen, a precursor or a large ligand, or was on Mo or a compound."], "members": [{"member": "Al₃Ta(110)", "rev-vdW-DF2": 4.4, "r²SCAN+rVV10": 4.98, "optB88-vdW": 4.29, "RPBE": 5.32}, {"member": "Al₃Ti(110)", "rev-vdW-DF2": 4.02, "r²SCAN+rVV10": 4.58, "optB88-vdW": 3.88, "RPBE": 5.06}, {"member": "C54-TiSi₂(131)", "rev-vdW-DF2": 3.52, "r²SCAN+rVV10": 4.0, "optB88-vdW": 3.5, "RPBE": 4.49}, {"member": "Co(0001)", "rev-vdW-DF2": 4.09, "r²SCAN+rVV10": 5.08, "optB88-vdW": 4.2, "RPBE": 5.29}, {"member": "HfSi(210)", "rev-vdW-DF2": 4.08, "r²SCAN+rVV10": 4.61, "optB88-vdW": 4.06, "RPBE": 5.09}, {"member": "Ir(100)", "rev-vdW-DF2": 3.81, "r²SCAN+rVV10": 4.09, "optB88-vdW": 3.87, "RPBE": 4.81}, {"member": "Ir(111)", "rev-vdW-DF2": 3.79, "r²SCAN+rVV10": 4.07, "optB88-vdW": 3.97, "RPBE": 4.81}, {"member": "Ir(211)", "rev-vdW-DF2": 3.23, "r²SCAN+rVV10": 3.42, "optB88-vdW": 3.37, "RPBE": 4.29}, {"member": "Ni(111)", "rev-vdW-DF2": 4.27, "r²SCAN+rVV10": 4.84, "optB88-vdW": 4.36, "RPBE": 5.37}, {"member": "Rh(111)", "rev-vdW-DF2": 3.86, "r²SCAN+rVV10": 4.15, "optB88-vdW": 4.0, "RPBE": 4.9}, {"member": "Rh(211)", "rev-vdW-DF2": 3.31, "r²SCAN+rVV10": 3.59, "optB88-vdW": 3.48, "RPBE": 4.45}, {"member": "Ru(0001)", "rev-vdW-DF2": 3.27, "r²SCAN+rVV10": 3.6, "optB88-vdW": 3.42, "RPBE": 4.3}, {"member": "Ru(10-11)", "rev-vdW-DF2": 2.81, "r²SCAN+rVV10": 3.1, "optB88-vdW": 3.08, "RPBE": 3.91}, {"member": "Ru(10-15)", "rev-vdW-DF2": 3.07, "r²SCAN+rVV10": 3.36, "optB88-vdW": 3.19, "RPBE": 4.17}, {"member": "TiSi(210)", "rev-vdW-DF2": 4.06, "r²SCAN+rVV10": 4.63, "optB88-vdW": 4.1, "RPBE": 5.11}], "agreement": {"margin": 0.05, "all methods but RPBE": {"on_each_member's_sign": {"agree": 15, "disagree": 0}, "on_each_pair's_order": {"agree": 88, "disagree": 5, "too_close_to_tell": 12}}, "all methods": {"on_each_member's_sign": {"agree": 15, "disagree": 0}, "on_each_pair's_order": {"agree": 88, "disagree": 5, "too_close_to_tell": 12}}, "r²SCAN+rVV10 against rev-vdW-DF2": {"on_each_member's_sign": {"agree": 15, "disagree": 0}, "on_each_pair's_order": {"agree": 94, "disagree": 2, "too_close_to_tell": 9}, "mean_difference": 0.434, "mean_absolute_difference_as_percent_of_the_mean_size": 11.7, "mean_absolute_difference_in_changes_between_members_as_percent_of_their_mean_size": 39.4}, "optB88-vdW against rev-vdW-DF2": {"on_each_member's_sign": {"agree": 15, "disagree": 0}, "on_each_pair's_order": {"agree": 91, "disagree": 3, "too_close_to_tell": 11}, "mean_difference": 0.0787, "mean_absolute_difference_as_percent_of_the_mean_size": 3.2, "mean_absolute_difference_in_changes_between_members_as_percent_of_their_mean_size": 23.1}, "RPBE against rev-vdW-DF2": {"on_each_member's_sign": {"agree": 15, "disagree": 0}, "on_each_pair's_order": {"agree": 93, "disagree": 0, "too_close_to_tell": 12}, "mean_difference": 1.05, "mean_absolute_difference_as_percent_of_the_mean_size": 28.4, "mean_absolute_difference_in_changes_between_members_as_percent_of_their_mean_size": 14.2}}}]}